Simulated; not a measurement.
{"formula": "KMgCoH6", "space_group": "P312", "property": "band gap under pressure", "method": {"name": "r²SCAN, from cells of slightly less and more volume with the shape and atoms relaxed, at 0 K", "program": "dft", "known_error": "In our tests of r²SCAN on nine mostly stiff crystals without moments, the gap's dE/d ln V was on average 1.0 eV from the measured one and its dE/dP 7 meV per GPa, though a soft crystal's error per GPa can be many times that."}, "notes": ["The remaining notes are on the crystal's structure and ground state.", "The gap in r²SCAN is typically 20 to 30% too narrow, by our tests."], "caution": "Some of these results are doubtful; see the notes after them.", "values": {"gap_slope_with_pressure_meV_per_GPa": 20.8, "gap_slope_with_log_volume_eV": -0.68, "least_direct_gap_slope_with_log_volume_eV": -0.72, "hydrostatic_bulk_modulus_GPa": 32.6}, "structure": {"cell": {"a": 4.62, "c": 5.619}, "sites": [["K", "1a", 0, 0, 0], ["Mg", "1d", "1/3", "2/3", 0.5], ["Co", "1f", "2/3", "1/3", 0.5], ["H", "6l", 0.4053, 0.0714, 0.6669]], "relaxed_in": "r²SCAN", "starting_structure": "a calculated one from the Alexandria database"}, "ground_state": {"method": "r²SCAN", "program": "dft", "energy_above_hull_meV_per_atom": 0, "band_gap_eV": 2.62, "magnetic_order": "none"}, "notes_on_the_results": {"notes": ["With 2% less and more volume (steps of 0.02 in ln V), and the shape and atoms relaxed, the pressure changes by +0.68 and −0.63 GPa, which is a bulk modulus of 32.6 GPa. Each 1% of volume changes a by 0.23% and c by 0.55%.", "The r²SCAN gap changes by +14 meV when squeezed and by −14 meV when stretched, so dE/d ln V is −0.68 eV and dE/dP is 20.8 meV per GPa.", "The least direct gap changes by +14 meV when squeezed and by −14 meV when stretched, so its dE/d ln V is −0.72 eV and its dE/dP is 22.0 meV per GPa.", "A slope of under 1 eV in the volume is within the method's error, so even its sign is unsure."]}, "run_times": {"this_property": ["r²SCAN relaxation in a fixed cell, 5 runs (9 atoms, 448 k-points): from 4 s to 8 s (both of those: 1 step) on 16 vCPUs (Intel Xeon), summing to 34 s.", "r²SCAN single point with band energies, 3 runs (9 atoms): from 8 s (100 k-points, bands at 37 k-points) to 13 s (100 k-points, bands at 54 k-points) on 4 vCPUs (Intel Xeon), summing to 30 s.", "Together these used 11 vCPU-minutes."]}}